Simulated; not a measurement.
{"formula": "Li3ScNp2Se6", "space_group": "C2/m", "property": "magnetic ground state among collinear orders", "method": {"name": "r²SCAN", "program": "dft", "known_error": "On compounds of Ce, Yb and the actinides in our tests, it told rightly whether a magnet has a net moment or is an antiferromagnet in 29 of 41, and gave moments to 30 of 43 that have no magnetic order."}, "notes": ["The moments are spins alone, and a site's is that within a sphere whose radius is about 0.4 of its atom's shortest bond.", "The values with spin–orbit coupling rest on a further run, with no atom moved and the spins started along c. All the others leave it out. A small change in an actinide's spin doesn't show that the coupling matters little.", "A partly filled 5f shell has several states in r²SCAN, and a calculation can end in one that is up to 0.1 eV per atom above the lowest, with another gap and another ranking of the magnetic orders.", "The moments on neptunium are the spins alone, without the orbital moment, which opposes the spin and is usually as large or larger. The real moments on neptunium, and their order, may be quite different, or they may vanish.", "r²SCAN puts the filled 5f levels of neptunium too high and the empty ones too low, so the real gap may be much wider than r²SCAN's.", "The ground state's two gaps alone don't show whether spin–orbit coupling has inverted the bands.", "With spin–orbit coupling a gap in r²SCAN is usually too narrow, unless the bands are inverted, so it needn't be nearer the real one than the gap without."], "caution": "Some of these results are doubtful; see the notes after them.", "structure": {"cell": {"a": 7.066, "b": 12.299, "c": 6.875, "beta": 109.73}, "sites": [["Li", "2a", 0, 0, 0], ["Li", "4g", 0, 0.343, 0], ["Sc", "2d", 0, 0.5, 0.5], ["Np", "4h", 0, 0.1668, 0.5], ["Se", "4i", 0.2664, 0, 0.7484], ["Se", "8j", 0.2398, 0.3431, 0.7522]], "relaxed_in": "r²SCAN", "starting_structure": "a calculated one from the Alexandria database"}, "values": {"magnetic_order": "ferromagnetic", "kind_of_order_is_decided_in_this_method": false, "net_moment_μB_per_formula_unit": 8.0, "magnetisation_T": 0.33, "site_moments_μB": {"Sc": 0.05, "Np": 3.71}, "with_spin_orbit": {"sizes_of_spin_moments_μB": {"Np": 3.57}, "net_spin_moment_μB_per_formula_unit": 7.76}, "without_it_on_the_same_k_points": {"sizes_of_spin_moments_μB": {"Np": 3.71}, "net_spin_moment_μB_per_formula_unit": 8.0}, "list_of_orders": [{"order": "parallel spins", "energy_meV_per_magnetic_atom": 0}, {"order": "spins opposed in none of the Np–Np pairs at 4.08 Å, none at 4.10 Å and all at 6.88 Å", "energy_meV_per_magnetic_atom": 0.3}, {"order": "spins opposed in none of the Np–Np pairs at 4.08 Å, all at 4.10 Å and none at 6.88 Å", "energy_meV_per_magnetic_atom": 1.7}, {"order": "spins opposed in none of the Np–Np pairs at 4.08 Å, all at 4.10 Å and all at 6.88 Å", "energy_meV_per_magnetic_atom": 1.7}, {"order": "spins opposed in all of the Np–Np pairs at 4.08 Å, none at 4.10 Å and all at 6.88 Å", "energy_meV_per_magnetic_atom": 8.1}]}, "ground_state": {"method": "r²SCAN", "program": "dft", "energy_above_hull_meV_per_atom": 20}, "notes_on_the_results": {"notes": ["By their coarse meshes of k-points, the list's energies can be several meV off.", "The magnetic order is undecided, since the lowest states are too close to rank with confidence. One of them has opposed spins and no net moment, and the values are for another.", "This is the lowest state found from 12 collinear starts. The list's distances and energies, per Np, are from rougher runs with fewer k-points, on the structure relaxed from parallel spins. With the full k-points, and relaxed only where that promised a gain, the best other state lies 0.3 meV per Np higher. The gap depends on the order: in r²SCAN and on the same k-points, another state, with opposed spins and no net moment, has a gap that is 0.22 eV wider. In the rougher runs, an opposed order at +1.7 meV per Np has a gap in r²SCAN that is 0.44 eV wider than parallel spins'. The list leaves out further states, from +2.2 up."]}}